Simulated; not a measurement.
{"formula": "AcBeBrF4", "space_group": "C2/m", "property": "electric field gradients and quadrupole couplings", "method": {"name": "r²SCAN", "program": "dft", "known_error": "In our tests on 74 crystals, 83 quadrupole couplings of various elements lay typically 10% from the measured ones, and within 25% four times in five, though small ones can be far off."}, "notes": ["The gradients are for atoms at rest. Vzz is the tensor's principal value of largest size. A coupling is the size of eQVzz/h, for the isotope's tabulated quadrupole moment Q (Stone, IAEA, INDC(NDS)-0833, 2021). A site's number counts its element's sites in the structure's order.", "We haven't compared a gradient at Ac with measurement, so the known error doesn't cover it.", "The values leave out spin–orbit coupling.", "The remaining notes are on the crystal's structure and ground state.", "The gap of a halide in r²SCAN is typically 25 to 35% too narrow, by our tests."], "caution": "Some of these results are doubtful; see the notes after them.", "structure": {"cell": {"a": 10.466, "b": 7.269, "c": 6.909, "beta": 102.79}, "sites": [["Be", "4i", 0.1293, 0, 0.2507], ["Ac", "4i", 0.2567, 0, 0.8348], ["Br", "4i", 0.4622, 0, 0.2435], ["F", "4i", 0.0184, 0, 0.7724], ["F", "4i", 0.1998, 0, 0.4701], ["F", "8j", 0.1749, 0.1684, 0.1333]], "relaxed_in": "r²SCAN", "starting_structure": "a calculated one from the Alexandria database"}, "values": {"sites": {"Be": {"Vzz_1e21_V_per_m2": 0.24, "asymmetry": 0.75, "isotope": "9Be", "quadrupole_coupling_size_MHz": 0.306, "highest_NQR_line_MHz": 0.166}, "Ac": {"Vzz_1e21_V_per_m2": 12.9, "asymmetry": 0.73}, "Br": {"Vzz_1e21_V_per_m2": 7.09, "asymmetry": 0.45, "Vzz_axis": "at 36° to its shortest bond (to Ac)", "isotope": "79Br", "quadrupole_coupling_size_MHz": 52.9, "highest_NQR_line_MHz": 27.3}, "F1": {"Vzz_1e21_V_per_m2": 7.78, "asymmetry": 0.07}, "F2": {"Vzz_1e21_V_per_m2": 7.33, "asymmetry": 0.33}, "F3": {"Vzz_1e21_V_per_m2": 6.27, "asymmetry": 0.82}}}, "ground_state": {"method": "r²SCAN", "program": "dft", "energy_above_hull_meV_per_atom": 63, "magnetic_order": "none"}, "notes_on_the_results": {"notes": ["By Löwdin's projections, Br's p orbital along the axis of Vzz holds 1.73 electrons, and the two across it 1.82 each on average. These counts move charge from anions to cations, so they compare only between sites with like neighbours, and to about 0.03 electron. In our tests an imbalance of under 0.2 electron followed the gradient poorly.", "Where the asymmetry is near 1, Vzz's sign and axis say little."]}, "run_times": {"this_property": ["r²SCAN single point with electric field gradients (14 atoms, 180 k-points): 17 s on 16 vCPUs (Intel Xeon).", "r²SCAN single point (14 atoms, 180 k-points): 28 s on 16 vCPUs (Intel Xeon).", "Together these used 12 vCPU-minutes."]}}